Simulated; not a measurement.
{"formula": "MgMnF4", "space_group": "Cmmm", "property": "magnetic ground state among collinear orders", "method": {"name": "r²SCAN+U (U = 1.7 eV on Mn)", "program": "dft", "known_error": "On oxides and halides with a U in our tests, it told rightly whether a magnet has a net moment or is an antiferromagnet in 158 of 184, missed measured ordered moments by 0.3 μB on average, and gave an order to 10 of 11 that really have none. Its competing phases and elements may have used any of our builds. Put on one zero, their energies agreed within 0.13 meV per atom in nine of ten, but about one magnetic run in fifty ended in another state."}, "notes": ["The moments are spins alone, and a site's is that within a sphere whose radius is about 0.4 of its atom's shortest bond.", "A label such as F2 counts that element's sites, in the structure's order.", "In our tests on five chlorides and bromides, the gap in r²SCAN with a U was up to 1.5 eV too narrow. We have tested no fluoride, whose gap may be several eV too narrow."], "caution": "Some of these results are doubtful; see the notes after them.", "values": {"magnetic_order": "ferromagnetic", "kind_of_order_is_decided_in_this_method": false, "net_moment_μB_per_formula_unit": 5.0, "magnetisation_T": 0.81, "site_moments_μB": {"Mn": 4.27, "F2": 0.05}, "list_of_orders": [{"order": "spins opposed in none of the Mn–Mn pairs at 3.16 Å, half at 4.78 Å and all at 6.77 Å", "energy_meV_per_magnetic_atom": -0.3}, {"order": "spins opposed in none of the Mn–Mn pairs at 3.16 Å, 3/4 at 4.78 Å and half at 6.77 Å", "energy_meV_per_magnetic_atom": -0.2}, {"order": "spins opposed in none of the Mn–Mn pairs at 3.16 Å, all at 4.78 Å and none at 6.77 Å", "energy_meV_per_magnetic_atom": -0.2}, {"order": "spins opposed in none of the Mn–Mn pairs at 3.16 Å, half at 4.78 Å and none at 6.77 Å", "energy_meV_per_magnetic_atom": -0.1}, {"order": "parallel spins", "energy_meV_per_magnetic_atom": 0}, {"order": "spins opposed in all of the Mn–Mn pairs at 3.16 Å, half at 4.78 Å and all at 6.77 Å", "energy_meV_per_magnetic_atom": 1.0}]}, "structure": {"cell": {"a": 6.771, "b": 6.739, "c": 3.164}, "sites": [["Mg", "2a", 0, 0, 0], ["Mn", "2c", 0.5, 0, 0.5], ["F", "4h", 0.1871, 0, 0.5], ["F", "4i", 0, 0.2924, 0]], "relaxed_in": "r²SCAN+U (U = 1.7 eV on Mn)", "starting_structure": "a calculated one from the Open Quantum Materials Database"}, "ground_state": {"method": "r²SCAN+U", "program": "dft", "energy_above_hull_meV_per_atom": 13}, "notes_on_the_results": {"notes": ["By their coarse meshes of k-points, the list's energies can be several meV off.", "Another structure of this formula, one from Alexandria in space group P2_1/c, lies 7 meV per atom below the crystal.", "The magnetic order is undecided, since the lowest states are too close to rank with confidence. One of them has opposed spins and no net moment, and the values are for another.", "No state is clearly lower than this one, of those found from 11 collinear starts. The list's distances and energies, per Mn, are from rougher runs with fewer k-points, on the structure relaxed from parallel spins. With the full k-points, and relaxed only where that promised a gain, the best other state lies 0.3 meV per Mn lower. That is so slight that parallel spins are shown by convention. The gap depends on the order: in r²SCAN+U and on the same k-points, another state, with opposed spins and no net moment, has a gap that is 0.32 eV wider. In the rougher runs, an opposed order at +1.0 meV per Mn has a gap in r²SCAN+U that is 0.53 eV wider than parallel spins'. The list leaves out further states, from +0.4 up."]}}